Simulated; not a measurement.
{"formula": "Lu5Si3", "space_group": "P6_3/mcm", "property": "orbital make-up of the electronic states", "method": {"name": "r²SCAN, with Löwdin's projections of the states", "program": "our DFT code", "known_error": "In our tests on 61 crystals, our DFT code and VASP agreed within 0.05 eV on a centre and 1 point on a share nine times in ten, but another choice of orbitals often changes a share by 10 to 60% of itself, and typically moves a centre by 0.1 eV, or by 0.3 for an early metal's d and 0.7 for a metal's p."}, "notes": ["Our DFT code projects the states on free atoms' orbitals, made orthogonal by Löwdin's method, and our own script averages over energy, so counts and shares are approximate.", "A shell's centre is the mean energy of the middle 80% of its filled states, over all its element's atoms, and its marks are the means around their 10% and 90% points. Its count includes its share of the bonds, so a formally empty shell has one too.", "Energies are from the Fermi level, and states are counted down to −12 eV, or −17 for Lu 5d and Si 3p. A shell may have gaps between its marks, so its centre is a mean and needn't be a level. Weight in a distant band can pull a mark far out, and the centre too.", "Densities of states are of both spins, and are converged to about 5%, except beside narrow peaks and in dips. Those at the Fermi level are averaged over about 0.1 eV, so beside a steep edge they take in its tail.", "The rest of the states lies in shells that aren't named, such as most elements' outer s, or in no orbital, as between the atoms. Most metals' empty p shells aren't projected on, so their neighbours' counts and shares take in part of that weight.", "The d shell of Lu is wide enough to take in part of the neighbours' states, so its weight in the filled states and at the Fermi level can be too high.", "r²SCAN puts Lu's filled 4f levels too high, so their centre is too shallow.", "These states are calculated without spin–orbit coupling, which would split Lu 4f."], "structure": {"cell": {"a": 8.187, "c": 6.13}, "sites": [["Lu", "4d", "1/3", "2/3", 0], ["Lu", "6g", 0.2419, 0, 0.25], ["Si", "6g", 0.6056, 0, 0.25]], "relaxed_in": "r²SCAN", "starting_structure": "a measured one from the Crystallography Open Database"}, "values": {"filled_shells": {"Lu 5d": {"electrons_per_atom": 2.1, "centre_eV": -2.31, "lower_mark_eV": -6.9, "upper_mark_eV": -0.4}, "Lu 4f": {"electrons_per_atom": 14.0, "centre_eV": -4.89, "lower_mark_eV": -4.9, "upper_mark_eV": -4.8}, "Si 3p": {"electrons_per_atom": 3.1, "centre_eV": -2.41, "lower_mark_eV": -4.4, "upper_mark_eV": -1.1}}, "states_at_the_fermi_level_per_eV_per_atom": 0.46, "mean_states_per_eV_per_atom_in_ranges_from_the_fermi_level": {"−1.5 to 0 eV": 0.61, "−0.3 to 0 eV": 0.43, "0 to 0.3 eV": 0.46, "0 to 1.5 eV": 0.63}, "shares_at_the_fermi_level_percent": {"Lu 5d": 85, "Si 3p": 7, "the rest": 8}, "states_at_the_fermi_level_per_eV_per_atom_of_its_element": {"Lu 5d": 0.62, "Lu 4f": 0.002, "Si 3p": 0.084}}, "ground_state": {"method": "r²SCAN", "program": "our DFT code", "energy_above_hull_meV_per_atom": 0, "magnetic_order": "none"}, "notes_on_the_results": {"notes": ["Within 1.5 eV of the Fermi level the density of states, per eV and atom and averaged over about 0.1 eV, is highest (1.26) at −1.30 eV. It stays above half of that from −1.48 to −1.02 eV. Within 1.5 eV of the Fermi level it is lowest (0.18) at −0.85 eV."]}, "run_times": {"this_property": ["Our DFT code, r²SCAN single point with density of states (16 atoms, 150 k-points, 1,100-point k-mesh for the density of states): 44 s on 16 vCPUs (AMD EPYC)."]}}